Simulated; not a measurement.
{"material": "amorphous AlN on monolayer MoS₂", "family": "amorphous insulators on monolayer channels", "design": {"channel": "MoS2", "host": "Al", "guest": null, "share": 0.3, "nitrogen": 1}, "what": "one periodic stack of amorphous AlN and monolayer MoS₂, with two interfaces", "formula": "Al79Mo12H8N81OS24", "method": "A stack is periodic, with one perfect trigonal prismatic sheet of 12 formula units between the two faces of a film of the insulator. The film was melted and quenched alone by the learned potential PET-MAD, with every mass set to 25 u, and four hydrogens on each face, which extra anions balance (two H₂O in an oxide). Restraints kept it within 21 Å, the anions apart, and each hydrogen on an anion near its face. That potential, with D3's dispersion, laid the sheet on the film and set the stack's height. Then r²SCAN+rVV10 relaxed its atoms for up to about eight steps at Γ, and r²SCAN at one other k-point lined up the sheet and the film's middle by the potentials at their atoms. The insulator's edges are medians over 6 cells of the glass alone, which PET-MAD quenched and r²SCAN relaxed. They are from PBE0 with 1/ε∞ of exact exchange, in one snapshot of PET-MAD's zero-point and 300 K vibrations. The sheet is cut from the 2H crystal, as r²SCAN+rVV10 relaxes that. Its edges are the free sheet's in HSE06, each moved as spin–orbit coupling moves r²SCAN's. The code is our DFT code, but for the crystal, the spin–orbit shifts and the glass's ε∞, which are VASP's.", "check_against_measurements": {"summary": "This method failed its check, against 20 barriers for holes by photoemission on MoS₂ and WS₂ of one or more layers. A change of insulator was 1.31 eV off (root mean square), where 0.5 was allowed and predicting no change gives 1.28. The values were 1.0 eV off, and the worst, one each of TiO₂ and ZnO, 2.5 eV. Three changes of channel on silica were 0.95 eV off, against 0.57. Six conduction edges by internal photoemission were from 0.4 eV too low to 1.4 eV too high. These figures are from before hydrogen was tethered to the anions in the melt. The channel's gap, which the barrier for electrons subtracts, is unchecked, as are the density, the permittivity and the bonds.", "properties": {}}, "caveats": ["The barriers rest on the dipoles of the film's faces, which the potential and the assumed amount of hydrogen set, and the standard errors leave that out. The potential feels no long-range field, and nothing keeps a film unpolarised. So a stack's barriers are for the film's middle, between faces whose own can differ by 2 eV. An insulator that is grown on a sheet may meet it quite differently, and its screening of the sheet's gap isn't included.", "A stack has a gap if r²SCAN gives it over 0.3 eV at its one k-point. The others are averaged in, and the mean is unsound if they are the majority.", "By our own rule, a cell is partly crystallised if its cations' strongest Bragg peak is over half a perfect crystal's. Glassy ones have 0.15 to 0.4 of it, and some lie between.", "The hybrid's gaps of these glasses can miss those of real films by about 2 eV either way. Silica's is 9.9 eV against a measured 8.9 (Afanas'ev and Stesmans, 2000).", "The quick quench leaves defects in some films, such as molecules of water, or silicon with under four anions."], "this_stack": {"electron_barrier_ev": 1.311, "hole_barrier_ev": 0.239, "r2scan_gap_at_one_k_point_ev": 1.016}, "mean_of_all_stacks": {"electron_barrier_ev": 1.31, "hole_barrier_ev": 0.24, "percent_with_a_gap": 68.75}, "partly_crystallised": false, "strongest_bragg_peak_of_the_cations": 0.215, "closest_pair_across_without_hydrogen": {"atoms": "S–Al", "angstrom": 2.76}, "hydrogens_on_no_anion": 0, "quench_ps": 13.8, "structure_from_learned_potential": {"lattice_angstrom": [[11.0, 0.0, 0.0], [-5.5, 9.526, 0.0], [0.0, 0.0, 26.514]], "sites_fractional": [["Mo", 0.1825, 0.6931, 0.0512], ["S", 0.8495, 0.3599, 0.9945], ["S", 0.8479, 0.3576, 0.1108], ["Mo", 0.3481, 0.0247, 0.0521], ["S", 0.0147, 0.6917, 0.993], ["S", 0.0162, 0.6931, 0.1099], ["Mo", 0.181, 0.1926, 0.0521], ["S", 0.8475, 0.8579, 0.9926], ["S", 0.8466, 0.8587, 0.1095], ["Mo", 0.3491, 0.5254, 0.0526], ["S", 0.0155, 0.1924, 0.993], ["S", 0.0146, 0.192, 0.1109], ["Mo", 0.5144, 0.8572, 0.0515], ["S", 0.1838, 0.5258, 0.9938], ["S", 0.1809, 0.5265, 0.1104], ["Mo", 0.5142, 0.3588, 0.0526], ["S", 0.1815, 0.0258, 0.9932], ["S", 0.1812, 0.0255, 0.11], ["Mo", 0.6811, 0.6909, 0.0518], ["S", 0.3482, 0.3598, 0.9941], ["S", 0.3475, 0.3585, 0.1114], ["Mo", 0.8498, 0.0258, 0.0516], ["S", 0.5144, 0.69, 0.9934], ["S", 0.5158, 0.6927, 0.1109], ["Mo", 0.6814, 0.1916, 0.052], ["S", 0.3494, 0.86, 0.993], ["S", 0.3483, 0.8577, 0.1104], ["Mo", 0.8483, 0.5253, 0.0525], ["S", 0.5131, 0.1926, 0.9947], ["S", 0.5155, 0.1922, 0.1109], ["Mo", 0.0143, 0.8583, 0.0513], ["S", 0.6806, 0.5237, 0.9935], ["S", 0.6821, 0.5261, 0.1112], ["Mo", 0.0152, 0.3578, 0.0519], ["S", 0.6822, 0.0235, 0.9939], ["S", 0.6819, 0.0246, 0.1103], ["Al", 0.3916, 0.1294, 0.4882], ["N", 0.5035, 0.5429, 0.3039], ["N", 0.8134, 0.5966, 0.6526], ["N", 0.3489, 0.0368, 0.2273], ["Al", 0.0684, 0.3005, 0.271], ["N", 0.9194, 0.5218, 0.2152], ["Al", 0.5011, 0.6755, 0.8604], ["N", 0.1372, 0.3606, 0.6231], ["N", 0.9681, 0.6025, 0.3669], ["Al", 0.9823, 0.614, 0.6779], ["N", 0.2006, 0.1989, 0.6979], ["Al", 0.7171, 0.2776, 0.7799], ["N", 0.9565, 0.824, 0.5624], ["N", 0.0314, 0.4541, 0.53], ["Al", 0.6897, 0.7264, 0.7861], ["N", 0.5048, 0.6852, 0.7865], ["N", 0.2392, 0.9101, 0.3793], ["Al", 0.2026, 0.5023, 0.6824], ["N", 0.0002, 0.8318, 0.8306], ["Al", 0.5065, 0.1598, 0.6821], ["Al", 0.4393, 0.0664, 0.3692], ["Al", 0.9536, 0.9778, 0.8286], ["N", 0.7632, 0.0332, 0.4449], ["N", 0.6034, 0.1342, 0.7373], ["Al", 0.1028, 0.8482, 0.5246], ["N", 0.2508, 0.3231, 0.5217], ["N", 0.5681, 0.6005, 0.4929], ["N", 0.1573, 0.4255, 0.7476], ["N", 0.4886, 0.32, 0.4679], ["N", 0.2053, 0.312, 0.3181], ["Al", 0.0489, 0.4901, 0.3566], ["Al", 0.0402, 0.7135, 0.863], ["Al", 0.1165, 0.151, 0.4877], ["N", 0.7939, 0.4925, 0.4622], ["Al", 0.0255, 0.7926, 0.3367], ["N", 0.0809, 0.1375, 0.4154], ["Al", 0.964, 0.3387, 0.7503], ["Al", 0.2795, 0.7975, 0.326], ["N", 0.5384, 0.3444, 0.7048], ["Al", 0.2621, 0.8447, 0.4407], ["N", 0.7261, 0.2023, 0.516], ["Al", 0.5407, 0.3735, 0.3193], ["Al", 0.2511, 0.6917, 0.5972], ["N", 0.3157, 0.7084, 0.4634], ["Al", 0.6429, 0.8383, 0.4524], ["N", 0.7794, 0.0985, 0.3407], ["Al", 0.4934, 0.0859, 0.2702], ["Al", 0.6348, 0.3666, 0.4227], ["Al", 0.4925, 0.7837, 0.7345], ["N", 0.3223, 0.0042, 0.6675], ["Al", 0.8554, 0.3565, 0.8748], ["Al", 0.8105, 0.3608, 0.2506], ["N", 0.9962, 0.8626, 0.2135], ["N", 0.3503, 0.4696, 0.4115], ["N", 0.7287, 0.5839, 0.7667], ["Al", 0.6743, 0.6999, 0.2866], ["N", 0.2055, 0.4902, 0.2427], ["N", 0.6386, 0.4901, 0.3754], ["N", 0.4404, 0.9969, 0.4629], ["Al", 0.1757, 0.5263, 0.8876], ["Al", 0.7279, 0.5353, 0.8367], ["Al", 0.3667, 0.852, 0.8687], ["Al", 0.5115, 0.1931, 0.8655], ["Al", 0.7557, 0.2093, 0.6847], ["Al", 0.7692, 0.2609, 0.3462], ["N", 0.0584, 0.7921, 0.7108], ["Al", 0.1717, 0.3242, 0.3885], ["N", 0.8681, 0.2847, 0.8104], ["N", 0.0167, 0.3636, 0.8956], ["N", 0.41, 0.1851, 0.3233], ["Al", 0.0056, 0.0042, 0.5805], ["Al", 0.6235, 0.2309, 0.57], ["N", 0.0913, 0.9774, 0.304], ["N", 0.8701, 0.5395, 0.8766], ["Al", 0.9331, 0.6523, 0.4301], ["Al", 0.0468, 0.1936, 0.6629], ["N", 0.6789, 0.1889, 0.8949], ["Al", 0.4244, 0.8565, 0.5128], ["N", 0.2554, 0.6179, 0.3455], ["Al", 0.4008, 0.43, 0.4744], ["N", 0.4349, 0.1504, 0.5553], ["N", 0.8438, 0.0266, 0.8676], ["Al", 0.154, 0.0244, 0.6678], ["Al", 0.9674, 0.2124, 0.8529], ["N", 0.6667, 0.661, 0.8579], ["N", 0.0108, 0.3428, 0.3987], ["Al", 0.5305, 0.3879, 0.7716], ["N", 0.4416, 0.3903, 0.6115], ["Al", 0.679, 0.0081, 0.8858], ["Al", 0.8418, 0.4059, 0.5168], ["N", 0.9474, 0.9767, 0.6507], ["Al", 0.3572, 0.6433, 0.4062], ["N", 0.6599, 0.6837, 0.6018], ["Al", 0.332, 0.4738, 0.6063], ["N", 0.6065, 0.8781, 0.5195], ["Al", 0.3319, 0.5201, 0.7872], ["Al", 0.9426, 0.9606, 0.2616], ["Al", 0.0782, 0.5581, 0.2518], ["Al", 0.5421, 0.7021, 0.6467], ["N", 0.6824, 0.1575, 0.2403], ["Al", 0.622, 0.9116, 0.3392], ["Al", 0.6469, 0.5029, 0.6084], ["N", 0.854, 0.4101, 0.7172], ["Al", 0.2948, 0.3148, 0.8523], ["Al", 0.6528, 0.4904, 0.503], ["O", 0.9558, 0.818, 0.4003], ["Al", 0.1099, 0.98, 0.4149], ["Al", 0.3168, 0.5076, 0.3003], ["Al", 0.3157, 0.005, 0.5963], ["N", 0.8355, 0.6893, 0.2936], ["Al", 0.7838, 0.0653, 0.5161], ["N", 0.2725, 0.8403, 0.5586], ["N", 0.389, 0.2487, 0.8898], ["N", 0.1319, 0.7478, 0.2776], ["Al", 0.3339, 0.2423, 0.5702], ["N", 0.717, 0.8784, 0.2809], ["N", 0.3644, 0.3692, 0.7847], ["N", 0.422, 0.0178, 0.8376], ["Al", 0.5299, 0.5706, 0.378], ["N", 0.852, 0.8931, 0.7643], ["Al", 0.9044, 0.1432, 0.3986], ["Al", 0.9522, 0.7952, 0.7632], ["N", 0.5182, 0.8377, 0.8862], ["N", 0.6313, 0.8484, 0.6888], ["Al", 0.7866, 0.0735, 0.2697], ["N", 0.9593, 0.1288, 0.2449], ["N", 0.1866, 0.0207, 0.4818], ["Al", 0.732, 0.4864, 0.7086], ["Al", 0.3886, 0.363, 0.6812], ["N", 0.1907, 0.0793, 0.5978], ["Al", 0.6395, 0.1123, 0.4533], ["N", 0.1639, 0.6447, 0.6593], ["N", 0.5583, 0.7588, 0.3901], ["N", 0.3195, 0.5068, 0.8608], ["N", 0.6392, 0.1885, 0.6342], ["N", 0.9649, 0.3868, 0.2953], ["N", 0.3602, 0.8278, 0.7456], ["Al", 0.8187, 0.9657, 0.7044], ["Al", 0.5659, 0.7047, 0.547], ["Al", 0.4592, 0.9976, 0.7743], ["Al", 0.1362, 0.5977, 0.4892], ["Al", 0.8493, 0.7636, 0.6193], ["N", 0.3958, 0.6567, 0.584], ["Al", 0.1828, 0.256, 0.7613], ["Al", 0.9276, 0.6799, 0.2363], ["N", 0.7065, 0.4278, 0.5587], ["N", 0.4707, 0.9492, 0.322], ["N", 0.0852, 0.7277, 0.4724], ["N", 0.8984, 0.1733, 0.7035], ["Al", 0.2316, 0.1582, 0.3145], ["Al", 0.2394, 0.8257, 0.7003], ["N", 0.7054, 0.3656, 0.3036], ["N", 0.6299, 0.2078, 0.3971], ["Al", 0.1708, 0.9215, 0.2476], ["Al", 0.798, 0.5397, 0.3355], ["N", 0.389, 0.5432, 0.6783], ["N", 0.6201, 0.3405, 0.8193], ["N", 0.1925, 0.7004, 0.8778], ["Al", 0.0817, 0.3241, 0.5535], ["N", 0.1045, 0.1799, 0.8231], ["N", 0.9695, 0.123, 0.537], ["H", 0.2497, 0.4996, 0.2081], ["H", 0.6677, 0.1278, 0.2031], ["H", 0.9952, 0.8836, 0.1764], ["H", 0.3663, 0.0364, 0.1899], ["H", 0.8466, 0.5521, 0.9129], ["H", 0.6708, 0.1932, 0.9329], ["H", 0.3236, 0.1809, 0.9163], ["H", 0.7347, 0.7253, 0.8848]]}, "structure_after_r2scan": {"lattice_angstrom": [[11.0, 0.0, 0.0], [-5.5, 9.526, 0.0], [0.0, 0.0, 26.514]], "sites_fractional": [["Mo", 0.1847, 0.7004, 0.0507], ["S", 0.8515, 0.3666, 0.9931], ["S", 0.8506, 0.3646, 0.1104], ["Mo", 0.3506, 0.0323, 0.0518], ["S", 0.0167, 0.6998, 0.992], ["S", 0.0185, 0.7002, 0.1095], ["Mo", 0.1839, 0.2006, 0.0512], ["S", 0.8502, 0.8654, 0.9916], ["S", 0.8494, 0.8667, 0.1093], ["Mo", 0.3515, 0.5327, 0.052], ["S", 0.0181, 0.2005, 0.9914], ["S", 0.0176, 0.1998, 0.1103], ["Mo", 0.5168, 0.8641, 0.0513], ["S", 0.1857, 0.5328, 0.9922], ["S", 0.1833, 0.5333, 0.1099], ["Mo", 0.5167, 0.3663, 0.0523], ["S", 0.184, 0.033, 0.9923], ["S", 0.1835, 0.0334, 0.1098], ["Mo", 0.6835, 0.6989, 0.0514], ["S", 0.352, 0.3674, 0.9927], ["S", 0.3495, 0.3657, 0.1112], ["Mo", 0.8527, 0.0334, 0.0509], ["S", 0.5169, 0.6977, 0.9923], ["S", 0.5177, 0.6992, 0.1108], ["Mo", 0.6839, 0.1989, 0.0516], ["S", 0.352, 0.8673, 0.992], ["S", 0.3506, 0.8645, 0.1102], ["Mo", 0.8508, 0.5324, 0.052], ["S", 0.5155, 0.2004, 0.9938], ["S", 0.5179, 0.1993, 0.1109], ["Mo", 0.0168, 0.8662, 0.0509], ["S", 0.683, 0.5313, 0.9928], ["S", 0.6848, 0.5335, 0.1111], ["Mo", 0.0174, 0.3652, 0.0511], ["S", 0.684, 0.0296, 0.9927], ["S", 0.6848, 0.0318, 0.11], ["Al", 0.3916, 0.1277, 0.489], ["N", 0.5055, 0.5418, 0.3038], ["N", 0.812, 0.5943, 0.6529], ["N", 0.3486, 0.0332, 0.226], ["Al", 0.0706, 0.3004, 0.2705], ["N", 0.9203, 0.5208, 0.2151], ["Al", 0.4997, 0.6735, 0.861], ["N", 0.1378, 0.3615, 0.6231], ["N", 0.9687, 0.6007, 0.3668], ["Al", 0.9794, 0.6098, 0.679], ["N", 0.2004, 0.2019, 0.6978], ["Al", 0.7172, 0.2791, 0.7794], ["N", 0.9569, 0.8231, 0.5625], ["N", 0.0324, 0.4541, 0.5301], ["Al", 0.6874, 0.7247, 0.7869], ["N", 0.5021, 0.6823, 0.7876], ["N", 0.2423, 0.9106, 0.3794], ["Al", 0.2017, 0.5023, 0.6833], ["N", 0.9979, 0.83, 0.8321], ["Al", 0.5042, 0.1583, 0.6826], ["Al", 0.4391, 0.0665, 0.3676], ["Al", 0.9512, 0.976, 0.8293], ["N", 0.7619, 0.0314, 0.4447], ["N", 0.6027, 0.1323, 0.7376], ["Al", 0.1032, 0.8475, 0.5244], ["N", 0.2506, 0.3218, 0.5212], ["N", 0.5691, 0.6007, 0.492], ["N", 0.1564, 0.4248, 0.7484], ["N", 0.4888, 0.3188, 0.4685], ["N", 0.2063, 0.3113, 0.318], ["Al", 0.0495, 0.4885, 0.3561], ["Al", 0.0375, 0.7108, 0.8636], ["Al", 0.1167, 0.15, 0.4876], ["N", 0.7944, 0.4909, 0.462], ["Al", 0.0239, 0.7901, 0.3364], ["N", 0.0815, 0.135, 0.4149], ["Al", 0.9627, 0.3366, 0.7508], ["Al", 0.2798, 0.796, 0.3261], ["N", 0.5362, 0.3432, 0.7052], ["Al", 0.2663, 0.8447, 0.4408], ["N", 0.7269, 0.2021, 0.5161], ["Al", 0.5409, 0.3722, 0.319], ["Al", 0.249, 0.69, 0.5978], ["N", 0.3172, 0.7071, 0.4635], ["Al", 0.641, 0.8358, 0.4525], ["N", 0.7804, 0.0974, 0.3404], ["Al", 0.4942, 0.0827, 0.2686], ["Al", 0.6341, 0.3645, 0.4232], ["Al", 0.4874, 0.7733, 0.7336], ["N", 0.3183, 0.0028, 0.6685], ["Al", 0.8523, 0.3541, 0.8752], ["Al", 0.8125, 0.3595, 0.2509], ["N", 0.9958, 0.8602, 0.2136], ["N", 0.3505, 0.4677, 0.411], ["N", 0.7231, 0.5803, 0.7673], ["Al", 0.6767, 0.6994, 0.2871], ["N", 0.2085, 0.4903, 0.2423], ["N", 0.6378, 0.4866, 0.3754], ["N", 0.4407, 0.9945, 0.4647], ["Al", 0.1733, 0.5236, 0.888], ["Al", 0.7254, 0.5333, 0.837], ["Al", 0.3641, 0.8487, 0.8674], ["Al", 0.5097, 0.1903, 0.8647], ["Al", 0.7529, 0.206, 0.6856], ["Al", 0.7659, 0.257, 0.347], ["N", 0.0539, 0.7815, 0.7138], ["Al", 0.1718, 0.3226, 0.3883], ["N", 0.8673, 0.2841, 0.811], ["N", 0.0138, 0.3608, 0.897], ["N", 0.4093, 0.1839, 0.3217], ["Al", 0.0059, 0.0034, 0.5806], ["Al", 0.6233, 0.2305, 0.5704], ["N", 0.0918, 0.9763, 0.3033], ["N", 0.8674, 0.5367, 0.877], ["Al", 0.9345, 0.6507, 0.4301], ["Al", 0.0456, 0.1949, 0.663], ["N", 0.6758, 0.1873, 0.895], ["Al", 0.4256, 0.856, 0.5141], ["N", 0.2562, 0.617, 0.3452], ["Al", 0.4008, 0.4289, 0.4743], ["N", 0.4347, 0.1499, 0.556], ["N", 0.8429, 0.0258, 0.8694], ["Al", 0.1559, 0.0299, 0.667], ["Al", 0.9656, 0.2113, 0.8532], ["N", 0.6649, 0.6589, 0.8587], ["N", 0.0107, 0.3404, 0.3979], ["Al", 0.5287, 0.3882, 0.7721], ["N", 0.4404, 0.3902, 0.6119], ["Al", 0.6768, 0.0073, 0.8859], ["Al", 0.8415, 0.4049, 0.5168], ["N", 0.9489, 0.9759, 0.6513], ["Al", 0.3572, 0.6414, 0.4061], ["N", 0.6601, 0.683, 0.6018], ["Al", 0.3325, 0.4755, 0.6074], ["N", 0.6076, 0.8773, 0.5197], ["Al", 0.3291, 0.5177, 0.7891], ["Al", 0.9434, 0.9607, 0.2609], ["Al", 0.0795, 0.556, 0.2515], ["Al", 0.543, 0.7046, 0.6458], ["N", 0.6839, 0.1563, 0.2398], ["Al", 0.6232, 0.9104, 0.3389], ["Al", 0.6461, 0.5014, 0.6087], ["N", 0.8494, 0.4061, 0.7186], ["Al", 0.2912, 0.3113, 0.8528], ["Al", 0.6536, 0.4901, 0.503], ["O", 0.9569, 0.8164, 0.4], ["Al", 0.1109, 0.9774, 0.4155], ["Al", 0.3187, 0.5068, 0.3003], ["Al", 0.3154, 0.0045, 0.5969], ["N", 0.8357, 0.6858, 0.2942], ["Al", 0.7844, 0.0646, 0.516], ["N", 0.2715, 0.8388, 0.559], ["N", 0.3829, 0.2404, 0.89], ["N", 0.1316, 0.7461, 0.2775], ["Al", 0.3336, 0.2426, 0.5703], ["N", 0.7224, 0.8786, 0.2807], ["N", 0.3616, 0.3669, 0.7855], ["N", 0.4195, 0.0147, 0.8365], ["Al", 0.5305, 0.5687, 0.3782], ["N", 0.8507, 0.8911, 0.7653], ["Al", 0.9041, 0.1409, 0.3984], ["Al", 0.9506, 0.7926, 0.7647], ["N", 0.5161, 0.8363, 0.8867], ["N", 0.631, 0.8471, 0.6896], ["Al", 0.7894, 0.0741, 0.2695], ["N", 0.9617, 0.1293, 0.2439], ["N", 0.1864, 0.0202, 0.4823], ["Al", 0.7289, 0.4849, 0.7088], ["Al", 0.3876, 0.3635, 0.6818], ["N", 0.1909, 0.0797, 0.5976], ["Al", 0.6377, 0.1104, 0.454], ["N", 0.161, 0.642, 0.6594], ["N", 0.5593, 0.7574, 0.3896], ["N", 0.3179, 0.5036, 0.8622], ["N", 0.6375, 0.1859, 0.6346], ["N", 0.9688, 0.3879, 0.2944], ["N", 0.3593, 0.823, 0.7454], ["Al", 0.8186, 0.9639, 0.7051], ["Al", 0.5666, 0.7036, 0.5467], ["Al", 0.4593, 0.9933, 0.7736], ["Al", 0.1386, 0.599, 0.4901], ["Al", 0.8494, 0.7628, 0.6197], ["N", 0.3959, 0.6573, 0.5841], ["Al", 0.1805, 0.2556, 0.7614], ["Al", 0.9303, 0.6787, 0.2374], ["N", 0.7062, 0.4271, 0.5588], ["N", 0.4712, 0.9477, 0.3209], ["N", 0.0878, 0.7281, 0.4719], ["N", 0.8975, 0.1722, 0.704], ["Al", 0.2307, 0.1568, 0.315], ["Al", 0.2355, 0.8222, 0.7012], ["N", 0.7066, 0.3625, 0.3041], ["N", 0.6258, 0.2037, 0.3973], ["Al", 0.1709, 0.9202, 0.2476], ["Al", 0.798, 0.5365, 0.336], ["N", 0.3899, 0.546, 0.6787], ["N", 0.618, 0.3389, 0.8194], ["N", 0.1901, 0.6972, 0.8769], ["Al", 0.0828, 0.3238, 0.5534], ["N", 0.1015, 0.1778, 0.8233], ["N", 0.9703, 0.1222, 0.5368], ["H", 0.2545, 0.5011, 0.2081], ["H", 0.6732, 0.1285, 0.2024], ["H", 0.9939, 0.8786, 0.1764], ["H", 0.3651, 0.0341, 0.1883], ["H", 0.8432, 0.5501, 0.9132], ["H", 0.668, 0.1934, 0.933], ["H", 0.311, 0.1617, 0.9123], ["H", 0.7339, 0.7241, 0.8853]]}, "definitions": "The barrier for holes is the channel's valence edge less the insulator's, and that for electrons is the insulator's conduction edge less the channel's. By our own rule, the glass's valence edge passes over one filled level for every 20 anions, which in oxides usually puts it 0.2 to 0.7 eV under the highest, and with nitrogen can put it further. Its conduction edge passes over up to as many empty levels that are spread over fewer than ten atoms.", "run_times": ["r²SCAN and HSE06 on the channel in our DFT code, 2 runs (3 to 12 atoms): 8 to 30 s each on 16 vCPUs (AMD EPYC, Intel Xeon).", "melt, quench and vibrations of the glass with PET-MAD, 6 runs (142 atoms): 3,089 to 3,964 s each on 4 vCPUs (AMD EPYC).", "r²SCAN relaxation of the glass in our DFT code, 6 runs (142 atoms): 77 to 174 s each on 16 vCPUs (AMD EPYC, Intel Xeon).", "levels of the glass in our DFT code, once with HSE06 and twice with dielectric-dependent PBE0, 6 runs (142 atoms): 147 to 551 s each on 16 vCPUs (AMD EPYC, Intel Xeon).", "melt and quench of the film with PET-MAD, 16 runs (169 atoms): 2,270 to 3,282 s each on 4 vCPUs (AMD EPYC).", "relaxation of the sheet on the film with PET-MAD and D3, 16 runs (205 atoms): 475 to 1,348 s each on 4 vCPUs (AMD EPYC).", "r²SCAN+rVV10 relaxation of the stack in our DFT code, 16 runs (205 atoms): 54 to 188 s each on 16 vCPUs (AMD EPYC, Intel Xeon)."]}